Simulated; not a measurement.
{"formula": "Ni2Ru3Rh6", "space_group": "P-1", "property": "electric field gradients and quadrupole couplings", "method": {"name": "r²SCAN", "program": "our DFT code", "known_error": "In our tests on 74 crystals, none a known magnet or with a U, 83 quadrupole couplings lay typically 10% from the measured ones, but small ones can be far off, and in four salts with nearly degenerate d orbitals Fe's Mössbauer splittings were mostly 1.6 to 3 times too large."}, "notes": ["The gradients are for atoms at rest. Vzz is the tensor's principal value of largest size. A coupling is the size of eQVzz/h, for the isotope's tabulated quadrupole moment Q (Stone, IAEA, INDC(NDS)-0833, 2021). A site's number counts its element's sites in the structure's order.", "The gradient at Ni is less sure than the known error says. In our repeats of gradients over 0.3 × 10²¹ V/m² that passed our other checks, our DFT code's and VASP's sizes differed by over a quarter at 17 of 48 sites of Ni and 12 of 44 of Ir, against 4% of all others.", "The gradients are those of the magnetic state, whose order, uneven filling of the orbitals or slight distortion can give a site a gradient or an asymmetry that the structure's symmetry forbids. Where it makes a site's atoms differ, the largest is given. An NQR line leaves out the hyperfine field of that order, which would split it."], "caution": "Some of these results are doubtful; see the notes after them.", "structure": {"cell": {"a": 4.59, "b": 5.931, "c": 5.926, "alpha": 107.55, "beta": 105.12, "gamma": 97.27}, "sites": [["Ni", "2i", 0.3631, 0.271, 0.4502], ["Ru", "1a", 0, 0, 0], ["Ru", "2i", 0.4542, 0.0866, 0.8199], ["Rh", "2i", 0.0991, 0.8238, 0.3666], ["Rh", "2i", 0.1777, 0.6373, 0.7276], ["Rh", "2i", 0.2787, 0.4535, 0.0958]], "relaxed_in": "r²SCAN", "starting_structure": "a calculated one from the Alexandria database"}, "values": {"sites": {"Ni": {"Vzz_1e21_V_per_m2": 1.25, "asymmetry": 0.42, "Vzz_axis": "along its bonds to Rh and Ru", "isotope": "61Ni", "quadrupole_coupling_size_MHz": 4.9, "highest_NQR_line_MHz": 2.52}, "Ru1": {"Vzz_1e21_V_per_m2": 3.05, "asymmetry": 0.08, "isotope": "101Ru", "quadrupole_coupling_size_MHz": 33.9, "highest_NQR_line_MHz": 10.2}, "Ru2": {"Vzz_1e21_V_per_m2": -0.81, "asymmetry": 0.87, "isotope": "101Ru", "quadrupole_coupling_size_MHz": 9.03, "highest_NQR_line_MHz": 2.44}, "Rh1": {"Vzz_1e21_V_per_m2": -1.04, "asymmetry": 0.58}, "Rh2": {"Vzz_1e21_V_per_m2": 1.12, "asymmetry": 0.82}, "Rh3": {"Vzz_1e21_V_per_m2": -1.69, "asymmetry": 0.45}}}, "ground_state": {"method": "r²SCAN", "program": "our DFT code", "energy_above_hull_meV_per_atom": 64, "magnetic_order": "antiferromagnetic", "kind_of_order_is_decided_in_this_method": false}, "notes_on_the_results": {"notes": ["By Löwdin's projections, Ni's d orbitals hold 8.75 electrons, and dxy + dx²−y² − (dxz + dyz)/2 − dz² is +0.05, with z along the axis of Vzz. These counts move charge from anions to cations, so they compare only between sites with like neighbours, and to about 0.03 electron. A positive imbalance makes Vzz more positive, but uneven p orbitals, which aren't counted, often outweigh it.", "At Ru1, Ru2, Rh1, Rh2 and Rh3, a coarser mesh of k-points may change the gradient by up to a quarter, or by 0.04 × 10²¹ V/m² where it is small.", "Where the asymmetry is near 1, Vzz's sign and axis say little.", "The remaining notes are on the crystal's structure and ground state.", "The magnetic order is undecided, since the lowest states are too close to rank with confidence. DFT often gives a metal weak moments that the real one lacks, so this one's may not be real."]}, "run_times": {"this_property": ["Our DFT code, r²SCAN single point with electric field gradients (22 atoms, 720 k-points, spin-polarised): 11 min on 32 vCPUs (Intel Xeon).", "Our DFT code, r²SCAN single point with electric field gradients (22 atoms, 324 k-points, spin-polarised): 5.9 min on 16 vCPUs (Intel Xeon).", "Our DFT code, r²SCAN single point (22 atoms, 336 k-points, spin-polarised): 9.7 min on 16 vCPUs (Intel Xeon).", "Together these used 10 vCPU-hours."]}}